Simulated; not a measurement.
{"formula": "EuF2", "space_group": "Fm-3m", "property": "relaxed structure and ground state", "method": {"name": "r²SCAN+rVV10", "program": "dft", "in_general": "The crystal is relaxed with density functional theory in a plane-wave PAW code, using r²SCAN+rVV10, with spin. That is r²SCAN, a meta-GGA functional, with the nonlocal rVV10 term for dispersion forces. DFT starts from a learned potential's guess (PET-MAD or PET-OMat) where that lies near the starting structure, and from the starting structure too where the guess goes far. A few collinear magnetic orders are tried wherever a moment survives, and the relaxation keeps the starting symmetry unless such an order lowers it. All this is at 0 K, for perfectly ordered crystals, without zero-point energy, spin–orbit coupling or a Hubbard U.", "caveats": ["r²SCAN can make the volume of a compound of divalent Eu 5% too small. It also binds trivalent Eu too weakly, by about 0.6 eV for each Eu atom beyond its usual error, in our test against measurement.", "The ground state's runs didn't search the filling of the open d or f shell, so a state of lower energy, perhaps with a gap, may have been missed."]}, "notes": ["r²SCAN can make the volume of a compound of divalent Eu 5% too small. It also binds trivalent Eu too weakly, by about 0.6 eV for each Eu atom beyond its usual error, in our test against measurement."], "caution": "Some of these results are doubtful; see the notes after them.", "values": {"volume_Å3_per_atom": 16.05, "density_g_per_cm3": 6.55, "formation_energy_eV_per_atom": -4.132, "cohesive_energy_eV_per_atom": 5.52, "band_gap_eV": 0.0, "magnetic_order": "ferromagnetic", "net_spin_moment_μB_per_formula_unit": 7.0, "largest_atomic_spin_moment_μB": 6.77}, "structure": {"cell": {"a": 5.775}, "sites": [["Eu", "4a", 0, 0, 0], ["F", "8c", 0.25, 0.25, 0.25]], "relaxed_in": "r²SCAN+rVV10", "starting_structure": "a measured one from the Crystallography Open Database", "before_relaxation": {"space_group": "Fm-3m", "cell": {"a": 5.796}, "sites": [["Eu", "4a", 0, 0, 0], ["F", "8c", 0.25, 0.25, 0.25]]}}, "measured": ["Measured at an unlisted temperature: a = 5.796 Å (Naturwissenschaften 26, 495, 1938; COD 1010395). Cells that old were often given in kX units, and so may be 0.2% too short. The relaxed volume is 1.1% smaller."], "notes_on_the_results": {"notes": ["Relaxed EuF₂: space group Fm-3m, 3 atoms in the primitive cell, 16.05 Å³ per atom, 6.55 g/cm³", "Neighbours: Eu has 8 F at 2.50 Å [EuF₈ cube]. F has 4 Eu at 2.50 Å.", "Formation energy: −4.132 eV per atom, from distorted bcc Eu (space group Cmme, antiferromagnetic in r²SCAN+rVV10) and F₂ molecules.", "Magnetism: undecided, since the lowest states are too close to rank with confidence. One has opposed spins and no net moment, and the results here are for another, which is ferromagnetic, with a net moment of 7.00 μB per formula unit (μ₀M = 1.694 T). The moments within atomic spheres, whose radii are about 0.4 of each atom's shortest bond and so grow with it, are Eu 6.77 μB.", "This is the lowest state found from four collinear starts. On the structure relaxed from parallel spins, rougher runs with fewer k-points give the states these energies in meV per Eu, by the share of Eu–Eu pairs that are opposed: parallel, 0; half at 4.08 Å and all at 5.77 Å, +1.5; 2/3 at 4.08 Å and 1/3 at 5.77 Å, +2.1; 2/3 at 4.08 Å and none at 5.77 Å, +2.2. With the full k-points, and relaxed only where that promised a gain, the best other state lies 1.3 meV per Eu higher.", "Band gap (r²SCAN+rVV10): none, as the valence and conduction bands overlap, by at least 0.04 eV. The density of states at the Fermi level, averaged over about 0.1 eV, is 0.06 per eV per atom. Its spin polarisation is 100%, in favour of the majority spin. It is a half-metal: the minority spin has a gap of 7.68 eV, with the Fermi level 7.38 eV above the gap's lower edge. But r²SCAN puts europium's filled 4f states too high, which often closes a gap, and makes what is said of the two spins unreliable. The electrons here nearly fill whole bands, so the real crystal may well be a semiconductor."], "on_the_method": {"caveats": ["The density of states at the Fermi level, averaged over about 0.1 eV, is 0.06 per eV per atom. Its spin polarisation is 100%, in favour of the majority spin. It is a half-metal: the minority spin has a gap of 7.68 eV, with the Fermi level 7.38 eV above the gap's lower edge. But r²SCAN puts europium's filled 4f states too high, which often closes a gap, and makes what is said of the two spins unreliable."]}}, "run_times": {"this_calculation": ["r²SCAN+rVV10 single point, 7 runs (spin-polarised): from 4 s (3 atoms, 6×6×6 k-mesh) to 22 s (12 atoms, 128 k-points, light settings) on 4 vCPUs (Intel Xeon), summing to 61 s.", "r²SCAN+rVV10 single point, 2 runs (spin-polarised): 18 s (6 atoms, 2,048 k-points) and 62 s (12 atoms, 1,024 k-points) on 16 vCPUs (Intel Xeon).", "r²SCAN+rVV10 relaxation (3 atoms, 9×9×9 k-mesh, spin-polarised, 4 steps): 17 s on 4 vCPUs (Intel Xeon).", "r²SCAN+rVV10 relaxation (3 atoms, 16×16×16 k-mesh, spin-polarised, 2 steps): 56 s on 16 vCPUs (Intel Xeon).", "r²SCAN+rVV10 single point with band energies, 3 runs (3 atoms, 16×16×16 k-mesh, spin-polarised): from 12 s (bands at 7 k-points) to 19 s (bands at 145 k-points) on 4 vCPUs (Intel Xeon), summing to 47 s.", "r²SCAN+rVV10 single point with band energies (3 atoms, 16×16×16 k-mesh, bands at 467 k-points, spin-polarised): 22 s on 16 vCPUs (Intel Xeon).", "Together these used 50 vCPU-minutes."]}}